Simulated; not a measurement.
{"formula": "Sc2NiGe", "space_group": "P2_1/m", "property": "plasma frequency and Fermi velocity", "method": {"name": "r²SCAN", "program": "The DFT code and BoltzTraP2 26.3.1", "known_error": "In our tests on 28 metals, its plasma frequencies missed the measured ones by 13% in the median and were mostly too high, most of all in the magnets Fe and FeSn, at 1.7 and 2.6 times the measured."}, "notes": ["BoltzTraP2 interpolated the bands from 2832 irreducible k-points. The sums over the Fermi surface are at 300 K, without spin–orbit coupling. The plasma frequency is Drude's, unscreened. All electrons are taken to have one mean free path λ, which isn't calculated. Correlations that make electrons heavier are left out."], "values": {"plasma_frequency_eV": 1.85, "rms_fermi_velocity_1e5_m_per_s": 3.89, "resistivity_times_mean_free_path_1e-16_ohm_m2": 60.5, "lowest_plasma_frequency_eV": 0.83, "highest_plasma_frequency_eV": 2.77, "resistivity_times_mean_free_path_along_best_axis_1e-16_ohm_m2": 30.6, "resistivity_times_mean_free_path_along_worst_axis_1e-16_ohm_m2": 205}, "structure": {"cell": {"a": 5.41, "b": 3.99, "c": 7.039, "beta": 110.25}, "sites": [["Sc", "2e", 0.2086, 0.25, 0.4437], ["Sc", "2e", 0.225, 0.25, 0.9111], ["Ni", "2e", 0.6356, 0.25, 0.2882], ["Ge", "2e", 0.6677, 0.25, 0.7891]], "relaxed_in": "r²SCAN", "starting_structure": "a calculated one from the Alexandria database"}, "ground_state": {"method": "r²SCAN", "program": "dft", "energy_above_hull_meV_per_atom": 32, "magnetic_order": "none"}, "notes_on_the_results": {"notes": ["The plasma frequency is 2.77 eV along c, 1.38 along b and 0.83 normal to the bc plane, with a root mean square of 1.85. On their own k-mesh, these sums have 0.15 states per eV and atom at the Fermi level.", "The resistivity times λ is 30.6 × 10⁻¹⁶ Ω m² at 2° from c, 83.2 along b and 205 at 2° from the normal to the bc plane, with a harmonic mean of 60.5."]}, "run_times": {"this_property": ["r²SCAN single point with band energies, 8 runs (8 atoms, 300 k-points): from 11 s (bands at 410 k-points) to 24 s (bands at 1,416 k-points) on 16 vCPUs (AMD EPYC), summing to 2.2 min.", "BoltzTraP2, band interpolation and Boltzmann transport, 4 runs (8 atoms, 7 bands): from 3 s (410 irreducible k-points) to 48 s (2,832 irreducible k-points) on 4 vCPUs (AMD EPYC), summing to 61 s.", "Together these used 39 vCPU-minutes."]}}